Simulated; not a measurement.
{"formula": "Tb3Si2O6Cl5", "space_group": "C2/m", "property": "electric field gradients and quadrupole couplings", "method": {"name": "r²SCAN", "program": "our DFT code", "known_error": "In our tests on 74 crystals, 83 quadrupole couplings of various elements lay typically 10% from the measured ones, and within 25% four times in five, though small ones can be far off."}, "notes": ["The gradients are for atoms at rest. Vzz is the tensor's principal value of largest size. A coupling is the size of eQVzz/h, for the isotope's tabulated quadrupole moment Q (Stone, IAEA, INDC(NDS)-0833, 2021). A site's number counts its element's sites in the structure's order.", "Any hyperfine field from the 4f moments of Tb is left out.", "The remaining notes are on the crystal's structure and ground state.", "Tb is calculated as trivalent, with its 4f electrons held in the core, so their moment and levels are left out. Its PAW file is pslibrary's, regenerated with an added f projector that was set by agreement with VASP.", "Tb's filled 4f level can really lie above the anions' bands, and narrow the gap greatly.", "The gap in r²SCAN is usually too narrow, unless a real 4f level lies inside it."], "structure": {"cell": {"a": 10.576, "b": 10.418, "c": 11.677, "beta": 103.21}, "sites": [["Tb", "4e", 0.25, 0.25, 0], ["Tb", "8j", 0.1669, 0.2486, 0.6694], ["Si", "8j", 0.0363, 0.1453, 0.144], ["O", "4g", 0, 0.142, 0], ["O", "4i", 0.0479, 0, 0.1935], ["O", "8j", 0.0872, 0.2187, 0.8281], ["O", "8j", 0.1744, 0.2177, 0.1718], ["Cl", "4i", 0.2233, 0, 0.6658], ["Cl", "4i", 0.3133, 0, 0.0029], ["Cl", "4i", 0.3779, 0, 0.3581], ["Cl", "8j", 0.1055, 0.2189, 0.4201]], "relaxed_in": "r²SCAN", "starting_structure": "a calculated one from the Materials Project"}, "values": {"sites": {"Tb1": {"Vzz_1e21_V_per_m2": null}, "Tb2": {"Vzz_1e21_V_per_m2": null}, "Si": {"Vzz_1e21_V_per_m2": 3.83, "asymmetry": 0.63}, "O1": {"Vzz_1e21_V_per_m2": 7.95, "asymmetry": 0.27, "isotope": "17O", "quadrupole_coupling_size_MHz": 4.92, "highest_NQR_line_MHz": 1.45}, "O2": {"Vzz_1e21_V_per_m2": 9.01, "asymmetry": 0.29, "isotope": "17O", "quadrupole_coupling_size_MHz": 5.58, "highest_NQR_line_MHz": 1.65}, "O3": {"Vzz_1e21_V_per_m2": 4.17, "asymmetry": 0.33, "isotope": "17O", "quadrupole_coupling_size_MHz": 2.58, "highest_NQR_line_MHz": 0.758}, "O4": {"Vzz_1e21_V_per_m2": 4.2, "asymmetry": 0.35, "isotope": "17O", "quadrupole_coupling_size_MHz": 2.6, "highest_NQR_line_MHz": 0.762}, "Cl1": {"Vzz_1e21_V_per_m2": 7.41, "asymmetry": 0.32, "Vzz_axis": "along b", "isotope": "35Cl", "quadrupole_coupling_size_MHz": 14.6, "highest_NQR_line_MHz": 7.44}, "Cl2": {"Vzz_1e21_V_per_m2": 7.53, "asymmetry": 0.51, "Vzz_axis": "along b", "isotope": "35Cl", "quadrupole_coupling_size_MHz": 14.9, "highest_NQR_line_MHz": 7.75}, "Cl3": {"Vzz_1e21_V_per_m2": 7.66, "asymmetry": 0.11, "Vzz_axis": "along b (towards a neighbouring Tb)", "isotope": "35Cl", "quadrupole_coupling_size_MHz": 15.1, "highest_NQR_line_MHz": 7.58}, "Cl4": {"Vzz_1e21_V_per_m2": -5.51, "asymmetry": 0.37, "Vzz_axis": "at 82° to its shortest bond (to Tb)", "isotope": "35Cl", "quadrupole_coupling_size_MHz": 10.9, "highest_NQR_line_MHz": 5.57}}}, "ground_state": {"method": "r²SCAN", "program": "our DFT code", "energy_above_hull_meV_per_atom": 0, "magnetic_order_without_4f_moments": "none"}, "notes_on_the_results": {"notes": ["In 10²¹ V/m², Vzz comes out as −27.3 (asymmetry 0.14) at Tb1 and −12.0 (asymmetry 0.22) at Tb2. That isn't given as a value, since the 4f electrons are frozen as a round shell, which leaves out their own gradient.", "By Löwdin's projections, Cl1's p orbital along the axis of Vzz holds 1.74 electrons, and the two across it 1.88 each on average; Cl2's p orbital along the axis of Vzz holds 1.74 electrons, and the two across it 1.88 each on average; Cl3's p orbital along the axis of Vzz holds 1.74 electrons, and the two across it 1.88 each on average. These counts move charge from anions to cations, so they compare only between sites with like neighbours, and to about 0.03 electron. In our tests an imbalance of under 0.2 electron followed the gradient poorly."]}, "run_times": {"this_property": ["Our DFT code, r²SCAN single point with electric field gradients (32 atoms, 72 k-points): 17 s on 16 vCPUs (AMD EPYC).", "Our DFT code, r²SCAN single point (32 atoms, 72 k-points): 29 s on 16 vCPUs (AMD EPYC).", "Together these used 12 vCPU-minutes."]}}